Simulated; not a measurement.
{"formula": "Sr3Te2Se", "space_group": "P-3m1", "property": "band gap", "method": {"name": "HSE06, without phonons or spin–orbit coupling, but for the values that name the coupling", "program": "dft", "known_error": "In our tests on 150 semiconductors to which it gave 1 to 4 eV, HSE06 missed the measured gap by 0.3 eV on average, and was up to about 1 eV too narrow in ionic ones."}, "notes": ["The change that spin–orbit coupling makes to the gap is from HSE06 made self-consistent with it.", "In our tests on 16 gaps under 4 eV, HSE06 with the coupling was 0.2 eV narrower than measured on average, and it can be 1 eV narrower in an ionic crystal."], "values": {"band_gap_eV": 2.47, "gap_type": "indirect", "valence_top_at": "Γ", "conduction_bottom_at": "M", "least_direct_gap_eV": 3.21, "least_direct_gap_at": "M", "band_gap_with_spin_orbit_eV": 2.19, "least_direct_gap_with_spin_orbit_eV": 3.04}, "structure": {"cell": {"a": 4.61, "c": 11.32}, "sites": [["Sr", "1a", 0, 0, 0], ["Sr", "2d", "1/3", "2/3", 0.3467], ["Te", "2d", "1/3", "2/3", 0.8268], ["Se", "1b", 0, 0, 0.5]], "relaxed_in": "r²SCAN+rVV10", "starting_structure": "a calculated one from the Open Quantum Materials Database"}, "ground_state": {"method": "r²SCAN+rVV10", "program": "dft", "energy_above_hull_meV_per_atom": 15, "band_gap_eV": 2.08, "band_gap_with_spin_orbit_eV": 1.83, "magnetic_order": "none"}, "run_times": {"this_property": ["HSE06 single point with band energies (6 atoms, 50 k-points, bands at 1 k-point): 18 s on 16 vCPUs (AMD EPYC).", "HSE06 single point (6 atoms, 36 k-points): 7 s on 16 vCPUs (AMD EPYC).", "HSE06+SOC single point (6 atoms, 36 k-points): 46 s on 16 vCPUs (AMD EPYC).", "Together these used 19 vCPU-minutes."]}}